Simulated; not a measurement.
{"material": "CuS₂ on InGaP₂(001)", "family": "metallic compounds on III–V and II–VI semiconductors", "design": {"semiconductor": "InGaP2", "face": "(001)", "contact": "CuS2"}, "name": "CuS₂ on InGaP₂(001)", "semiconductor": "InGaP2", "semiconductor_face": "(001)", "contact": "CuS2", "contact_structure": "relaxed from COD 9000742", "contact_space_group": "Pa-3", "spin": "none, so any magnetic order is left out", "terminating_element": null, "segregated_element": null, "method": "Periodic cells of alternating semiconductor and contact, each with two interfaces and its own orientation of the contact, which takes the strain. The learned potential PET-MAD chose each cell's endings and arrangement. Our DFT code then relaxed all but the semiconductor's middle in r²SCAN (PAW, 480 eV). A barrier joins r²SCAN's Fermi level to the bulk's HSE06 band edges through the electrostatic potential in that middle, with spin–orbit coupling in the valence edge. It and the interface energy are means of the cell's two interfaces. The interface energy is against the bulk semiconductor and the strained contact, whose strain energy is the learned potential's, at the chemical potentials given, which are in the middle of any range that is left free, and against the pure element for any added atoms. That with no reservoir has each cell at the potentials that favour it least, of those that the two crystals allow with the difference between the two mixed elements held as given. A relaxation has settled once its forces are under 0.12 eV/Å and the next step promises under 0.03 eV, or once they are under 0.35 eV/Å and two steps have gained under 0.03 eV.", "check_against_measurements": {"summary": "This method failed its comparison with measurements on such contacts. Against 47 published barriers of cleanly laid contacts on III–V crystals, nearly all pure metals and two on an antimony-covered face, it was 0.30 eV off (root mean square), and 0.19 eV too low on average. The difference between two contacts on one crystal was 0.22 eV off, which is worse than the 0.17 eV of predicting none, though the difference between two semiconductors under one metal did beat that. These compounds, the ordered alloys and interface energies are unchecked. So these values are this method's, and aren't known to be a real contact's.", "properties": {}}, "notes": ["every interface is clean and at 0 K; the search lets the outer 3 to 4 Å of each crystal mix, which for a reactive metal can take up most or all of the contact, as that may be only 11 Å thick", "the search is short and can miss the lowest arrangement, and the barriers have no image lowering or band bending", "the k-mesh is shifted to leave out the zone's centre, so states at a band's very edge aren't sampled; a negative barrier means that the Fermi level lies in the band, and its size is rough", "VASP supplied the band edges' small steps from the k-mesh to the true extrema, and the spin–orbit shift", "the two mixed elements' chemical potentials differ as the energies of formation of InP and GaP do, or as nearly as the contact allows", "InGaP₂ is an ordered crystal, which stands for the alloy with equal parts"], "caution": "Some of these results are doubtful; see the notes after them.", "electron_barrier_eV": 0.28, "hole_barrier_eV": 1.45, "hse06_band_gap_eV": 1.73, "interface_energy_J_per_m2": -0.56, "interface_energy_with_no_reservoir_J_per_m2": -0.18, "values_are": "means over the cells", "cells_without_a_result": 0, "barrier_standard_error_eV": 0.26, "barrier_standard_error_is": "from the difference between a cell's two interfaces", "chemical_potentials_against_the_elements_eV": {"In": -0.35, "Ga": -0.64, "P": -0.35, "Cu": -0.28, "S": -0.14}, "cells": [{"contact_face": "(100)", "contact_strains_percent": [-2.2, -2.2], "area_angstrom2": 64.1, "formula": "Cu14Ga16In23P32S32", "electron_barrier_eV": 0.28, "hole_barrier_eV": 1.45, "interface_energy_J_per_m2": -0.56, "rough_electron_barriers_at_the_semiconductors_upper_and_lower_faces_from_the_field_in_its_middle_eV": [0.02, 0.54], "k_mesh": [4, 4, 1], "largest_force_eV_per_angstrom": 0.08, "relaxation_settled": true, "thickest_mixed_layer_angstrom": 1.8, "contact_atoms": 46, "contact_atoms_over_3.6_angstrom_from_the_semiconductors": 24, "structure_from_the_learned_potential": {"lattice_angstrom": [[8.004, 0.0, 0.0], [0.0, 8.004, 0.0], [-2.234, -2.209, 39.786]], "species": ["Cu", "Cu", "Cu", "Cu", "S", "S", "S", "S", "In", "Cu", "Cu", "S", "S", "S", "S", "In", "In", "In", "In", "P", "P", "P", "P", "Ga", "Ga", "Ga", "Ga", "P", "P", "P", "P", "In", "In", "In", "In", "P", "P", "P", "P", "Ga", "Ga", "Ga", "Ga", "P", "P", "P", "P", "In", "In", "In", "In", "P", "P", "P", "P", "Ga", "Ga", "Ga", "Ga", "P", "P", "P", "P", "In", "In", "In", "In", "P", "P", "P", "P", "Ga", "Ga", "Ga", "Ga", "P", "P", "P", "P", "In", "In", "In", "In", "S", "S", "S", "S", "In", "In", "S", "S", "S", "S", "S", "S", "Cu", "Cu", "Cu", "Cu", "S", "S", "S", "S", "S", "S", "Cu", "Cu", "Cu", "Cu", "S", "S", "S", "S", "S", "S", "S", "S"], "cartesian_positions_angstrom": [[2.518, 6.615, -15.537], [2.384, 2.707, -15.516], [6.426, 6.721, -15.41], [6.566, 2.573, -15.489], [3.56, 4.652, -14.685], [0.453, 3.709, -14.691], [4.404, 7.76, -14.667], [7.606, 0.573, -14.562], [3.961, 3.014, -12.665], [4.043, 0.44, -12.541], [7.994, 0.193, -12.412], [2.024, 0.02, -11.455], [6.094, 4.012, -11.377], [6.007, 0.025, -11.351], [1.87, 3.993, -11.336], [2.011, 6.002, -9.893], [6.008, 5.98, -9.866], [1.976, 2.01, -9.84], [6.029, 2.057, -9.832], [0.013, 6.016, -8.342], [4.001, 6.017, -8.346], [4.0, 2.003, -8.341], [0.002, 1.997, -8.297], [-0.001, -0.007, -7.004], [0.012, 4.018, -7.015], [4.005, 8.01, -7.023], [4.0, 4.011, -7.032], [6.0, -0.004, -5.718], [6.004, 4.005, -5.73], [2.008, 8.002, -5.719], [2.01, 4.004, -5.72], [6.003, 6.003, -4.164], [6.003, 2.001, -4.164], [2.001, 6.003, -4.164], [2.001, 2.001, -4.164], [8.004, 6.003, -2.616], [0.0, 2.001, -2.616], [4.002, 6.003, -2.616], [4.002, 2.001, -2.616], [0.0, 0.0, -1.308], [0.0, 4.002, -1.308], [4.002, 8.004, -1.308], [4.002, 4.002, -1.308], [6.003, 0.0, 0.0], [6.003, 4.002, 0.0], [2.001, 8.004, 0.0], [2.001, 4.002, 0.0], [6.003, 6.003, 1.549], [6.003, 2.001, 1.549], [2.001, 6.003, 1.549], [2.001, 2.001, 1.549], [8.004, 6.003, 3.098], [0.0, 2.001, 3.098], [4.002, 6.003, 3.098], [4.002, 2.001, 3.098], [0.0, 0.0, 4.406], [0.0, 4.002, 4.406], [4.002, 8.004, 4.406], [4.002, 4.002, 4.406], [6.003, -0.002, 5.717], [6.005, 3.996, 5.716], [2.003, 7.998, 5.714], [2.001, 4.0, 5.715], [1.999, 1.997, 7.248], [6.003, 1.999, 7.258], [6.001, 5.999, 7.25], [2.001, 6.001, 7.256], [3.995, 1.996, 8.814], [0.005, 1.992, 8.818], [4.004, 5.995, 8.819], [8.001, 5.999, 8.813], [4.009, -0.004, 10.1], [0.006, 3.998, 10.096], [4.0, 3.994, 10.108], [8.001, 7.996, 10.107], [6.012, 3.975, 11.418], [2.009, 7.978, 11.418], [6.0, 0.003, 11.436], [1.996, 4.004, 11.432], [6.002, 5.982, 12.903], [2.005, 1.981, 12.905], [5.994, 2.002, 12.964], [1.995, 6.002, 12.963], [7.97, 5.919, 14.453], [4.035, 6.062, 14.466], [0.032, 2.059, 14.464], [3.97, 1.921, 14.46], [7.872, 7.999, 15.969], [3.875, 4.001, 15.98], [2.115, 7.34, 17.241], [6.124, 3.34, 17.257], [2.08, 5.273, 17.462], [6.095, 1.272, 17.476], [7.063, 6.313, 17.966], [3.079, 2.316, 17.975], [0.169, 4.353, 18.6], [4.192, 0.36, 18.616], [4.565, 4.052, 18.834], [0.559, 0.045, 18.811], [5.241, 6.313, 18.932], [1.244, 2.311, 18.918], [3.347, 0.382, 20.835], [7.342, 4.386, 20.831], [4.196, 3.544, 20.988], [0.198, 7.54, 20.96], [2.176, 6.506, 21.751], [6.172, 2.518, 21.759], [2.135, 2.414, 21.291], [6.145, 6.414, 21.352], [5.07, 0.43, 21.969], [1.076, 4.43, 21.943], [4.199, 5.293, 22.08], [0.203, 1.298, 22.028], [2.242, 7.308, 24.008], [6.237, 3.268, 24.059], [3.163, 2.445, 24.186], [7.12, 6.418, 24.114]]}, "structure_relaxed_in_r2scan": {"lattice_angstrom": [[8.004, 0.0, 0.0], [0.0, 8.004, 0.0], [-2.182, -2.182, 39.843]], "species": ["Cu", "Cu", "Cu", "Cu", "S", "S", "S", "S", "In", "Cu", "Cu", "S", "S", "S", "S", "In", "In", "In", "In", "P", "P", "P", "P", "Ga", "Ga", "Ga", "Ga", "P", "P", "P", "P", "In", "In", "In", "In", "P", "P", "P", "P", "Ga", "Ga", "Ga", "Ga", "P", "P", "P", "P", "In", "In", "In", "In", "P", "P", "P", "P", "Ga", "Ga", "Ga", "Ga", "P", "P", "P", "P", "In", "In", "In", "In", "P", "P", "P", "P", "Ga", "Ga", "Ga", "Ga", "P", "P", "P", "P", "In", "In", "In", "In", "S", "S", "S", "S", "In", "In", "S", "S", "S", "S", "S", "S", "Cu", "Cu", "Cu", "Cu", "S", "S", "S", "S", "S", "S", "Cu", "Cu", "Cu", "Cu", "S", "S", "S", "S", "S", "S", "S", "S"], "cartesian_positions_angstrom": [[2.496, 6.627, -15.54], [2.393, 2.693, -15.554], [6.447, 6.721, -15.384], [6.556, 2.596, -15.449], [3.52, 4.659, -14.73], [0.467, 3.709, -14.731], [4.41, 7.754, -14.71], [7.589, 0.601, -14.592], [3.962, 3.0, -12.729], [4.067, 0.405, -12.557], [8.015, 0.206, -12.459], [2.027, 0.006, -11.462], [6.09, 4.023, -11.387], [6.033, 0.017, -11.362], [1.865, 3.989, -11.34], [2.004, 5.998, -9.915], [6.015, 5.985, -9.884], [1.979, 2.0, -9.878], [6.028, 2.054, -9.877], [0.014, 6.015, -8.333], [4.001, 6.014, -8.35], [4.004, 1.994, -8.35], [0.002, 1.992, -8.31], [-0.003, -0.007, -7.014], [0.011, 4.012, -7.027], [4.004, 8.005, -7.034], [4.0, 4.004, -7.045], [5.999, -0.001, -5.708], [6.003, 4.003, -5.72], [2.005, 8.005, -5.711], [2.008, 4.003, -5.712], [6.003, 6.003, -4.164], [6.003, 2.001, -4.164], [2.001, 6.003, -4.164], [2.001, 2.001, -4.164], [8.004, 6.003, -2.616], [0.0, 2.001, -2.616], [4.002, 6.003, -2.616], [4.002, 2.001, -2.616], [0.0, 0.0, -1.308], [0.0, 4.002, -1.308], [4.002, 8.004, -1.308], [4.002, 4.002, -1.308], [6.003, 0.0, 0.0], [6.003, 4.002, 0.0], [2.001, 8.004, 0.0], [2.001, 4.002, 0.0], [6.003, 6.003, 1.549], [6.003, 2.001, 1.549], [2.001, 6.003, 1.549], [2.001, 2.001, 1.549], [8.004, 6.003, 3.098], [0.0, 2.001, 3.098], [4.002, 6.003, 3.098], [4.002, 2.001, 3.098], [0.0, 0.0, 4.406], [0.0, 4.002, 4.406], [4.002, 8.004, 4.406], [4.002, 4.002, 4.406], [6.003, -0.002, 5.722], [6.003, 4.001, 5.722], [2.0, 7.998, 5.717], [2.0, 4.005, 5.72], [1.994, 1.998, 7.252], [6.001, 1.999, 7.267], [6.001, 6.001, 7.268], [1.998, 6.004, 7.271], [3.988, 1.994, 8.808], [0.003, 1.999, 8.819], [4.0, 5.994, 8.827], [8.001, 6.01, 8.83], [3.997, 0.0, 10.118], [0.004, 4.0, 10.121], [3.986, 3.984, 10.124], [8.001, 8.013, 10.141], [5.998, 3.967, 11.416], [2.01, 7.999, 11.45], [5.984, 0.037, 11.442], [1.991, 3.993, 11.454], [5.962, 5.99, 12.891], [2.016, 1.989, 12.996], [5.969, 2.02, 13.03], [2.004, 6.0, 12.994], [7.933, 5.844, 14.395], [4.034, 6.136, 14.468], [0.007, 1.978, 14.489], [3.976, 2.066, 14.525], [7.755, 7.86, 15.981], [3.921, 4.184, 16.205], [1.933, 7.345, 17.234], [6.214, 3.253, 17.326], [1.857, 5.266, 17.364], [6.139, 1.181, 17.544], [6.969, 6.277, 18.02], [3.09, 2.291, 17.995], [0.059, 4.291, 18.595], [4.193, 0.337, 18.628], [4.64, 3.872, 18.924], [0.415, 0.189, 18.827], [4.925, 6.152, 18.341], [1.248, 2.334, 18.967], [3.406, 0.393, 20.846], [7.368, 4.436, 20.899], [4.276, 3.523, 21.09], [0.232, 7.572, 20.984], [2.234, 6.53, 21.763], [6.251, 2.509, 21.774], [2.196, 2.448, 21.304], [6.329, 6.415, 21.778], [5.121, 0.433, 21.975], [1.145, 4.45, 21.937], [4.264, 5.332, 22.072], [0.261, 1.326, 22.044], [2.29, 7.347, 24.055], [6.277, 3.303, 24.104], [3.25, 2.479, 24.374], [7.156, 6.443, 24.105]]}}], "notes_on_the_results": {"notes": ["at electron barriers under 0.15 eV the Fermi level is inside r²SCAN's own conduction band, whose electrons may hold the barrier up", "in its cell the two crystals have mixed, so the interface isn't abrupt: the barrier there is that of the mixed layer found, and not of the contact's own crystal and face, and the interface energy includes the heat of that reaction, as far as this thin cell and short search let it go", "the search could add or remove atoms at the chemical potentials given, as if from a reservoir, and the interface energy includes what that gained; had the two crystals been their only source, with pure elements left over or the alloy's proportions shifted, the same cells would give −0.18 J/m², or less if those elements reacted in turn", "along (001) this ordered alloy is a stack of pure planes, and the search tried only three of each face's four endings, so which parent compound's layer meets the contact, and a surplus of up to a plane, may come from that limit or from only a slight preference"]}, "run_times": ["structure search with the learned potential PET-MAD (117 atoms): 626 s on 16 vCPUs (AMD EPYC).", "r²SCAN relaxation in our DFT code (117 atoms): 160 s on 16 vCPUs (AMD EPYC).", "r²SCAN single point in our DFT code (117 atoms): 548 s on 16 vCPUs (AMD EPYC)."]}